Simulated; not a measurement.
{"formula": "AmICl", "space_group": "Pnma", "property": "band gap", "method": {"name": "HSE06, without phonons or spin–orbit coupling", "program": "our DFT code", "known_error": "We have no test on such magnets, and in our tests on four magnetic dioxides of actinides HSE06 missed the measured gap by 0.3 eV on average."}, "notes": ["With americium this gap may depend on the code: in our one test, of its diiodide, VASP's was 0.4 eV narrower than our DFT code's.", "Spin–orbit coupling, which is left out, splits the 5f bands of americium, and may change this gap markedly.", "HSE06 with spin–orbit coupling isn't set up here for magnets.", "The remaining notes are on the crystal's structure and ground state.", "Nearly all the compounds of Am from which the hull is built are copies of like elements' compounds, so a missing competing phase is likelier than usual.", "In our tests against measurement, r²SCAN bound trivalent americium too weakly, by about 0.8 eV for each Am atom, and tetravalent by 0.4. So it can make americium divalent where it really isn't.", "r²SCAN puts the filled 5f levels of americium too high and the empty ones too low, so the real gap may be much wider than r²SCAN's, as it was by 1.5 to 2 eV in our tests of three dioxides.", "The ground state's two gaps alone don't show whether spin–orbit coupling has inverted the bands.", "r²SCAN+rVV10 can choose the wrong magnetic order, or give one to a crystal that really has none."], "values": {"band_gap_eV": 2.11, "gap_type": "direct", "valence_top_at": "Γ", "conduction_bottom_at": "Γ", "least_direct_gap_eV": 2.11, "band_gap_with_spin_orbit_eV": null}, "structure": {"cell": {"a": 8.086, "b": 4.625, "c": 9.335}, "sites": [["Am", "4c", 0.2189, 0.25, 0.125], ["I", "4c", 0.4729, 0.25, 0.8319], ["Cl", "4c", 0.3571, 0.25, 0.436]], "relaxed_in": "r²SCAN+rVV10", "starting_structure": "a guess, made by putting other elements into another crystal's structure, with its cell estimated from like compounds, by learned potentials and a fit to DFT's volumes"}, "ground_state": {"method": "r²SCAN+rVV10", "program": "our DFT code", "energy_above_hull_meV_per_atom": 0, "band_gap_eV": 0.97, "band_gap_with_spin_orbit_eV": 0.44, "magnetic_order": "ferromagnetic"}, "notes_on_the_results": {"notes": ["Both edges belong to the majority spin."]}, "run_times": {"this_property": ["Our DFT code, HSE06 single point with band energies (12 atoms, 45 k-points, bands at 7 k-points, spin-polarised): 10 min on 16 vCPUs (Intel Xeon)."]}}